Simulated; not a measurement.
{"formula": "CaCuAs", "space_group": "P6_3/mmc", "property": "spin–orbit splittings at the band edges", "method": {"name": "r²SCAN with spin–orbit coupling", "program": "dft", "known_error": "In our tests on 11 semiconductors with no atom heavier than tellurium, r²SCAN's split-off energies were typically 5% under the measured ones (in Carrier and Wei, arXiv:cond-mat/0403409), while its gaps are usually too narrow, and its spin splittings have had only one test against measurement (Sakano et al., arXiv:1205.3005)."}, "notes": ["The bands, and so the gap, were made self-consistent with spin–orbit coupling, with no atom moved.", "The crystal has an inversion, which with time reversal keeps every level twofold, so no band's spins are split.", "Coordinates of k are in the reciprocal axes of the conventional cell."], "caution": "The crystal's structure or ground state is in some doubt; see the notes after the results.", "structure": {"cell": {"a": 4.158, "c": 7.945}, "sites": [["Ca", "2a", 0, 0, 0], ["Cu", "2c", "1/3", "2/3", 0.25], ["As", "2d", "1/3", "2/3", 0.75]], "relaxed_in": "r²SCAN", "starting_structure": "a calculated one from the Materials Project"}, "values": {"r²SCAN_gap_without_the_coupling_eV": 0.12, "r²SCAN_gap_with_the_coupling_eV": 0.07, "valence_top_at": "Γ", "conduction_bottom_at": "near k = (0.5, 0, 0.33)", "valence_spin_splitting_meV": 0, "valence_spin_splitting_coefficient_α_eV_Å": 0, "conduction_spin_splitting_meV": 0, "conduction_spin_splitting_coefficient_α_eV_Å": 0}, "ground_state": {"method": "r²SCAN", "program": "dft", "energy_above_hull_meV_per_atom": 0, "magnetic_order": "none"}, "notes_on_the_results": {"notes": ["Without the coupling, neither edge is a threefold level that lies clear of the other bands, so no split-off energy is given.", "The remaining notes are on the crystal's structure and ground state.", "In r²SCAN, a gap as narrow as this crystal's is often half the real one, or less."]}, "run_times": {"this_property": ["r²SCAN+SOC single point with band energies (6 atoms, 196 k-points, with a search for the band edges): 29 s on 16 vCPUs (AMD EPYC)."]}}